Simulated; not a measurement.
{"formula": "Ba6Ge2NF", "space_group": "P2_1/c", "property": "spin–orbit splittings at the band edges", "method": {"name": "r²SCAN with spin–orbit coupling", "program": "dft", "known_error": "In our tests on 11 semiconductors with no atom heavier than tellurium, r²SCAN's split-off energies were typically 5% under the measured ones (in Carrier and Wei, arXiv:cond-mat/0403409), while its gaps are usually too narrow, and its spin splittings have had only one test against measurement (Sakano et al., arXiv:1205.3005)."}, "notes": ["The bands, and so the gap, were made self-consistent with spin–orbit coupling, with no atom moved.", "The crystal has an inversion, which with time reversal keeps every level twofold, so no band's spins are split.", "Coordinates of k are in the reciprocal axes of the conventional cell."], "caution": "The crystal's structure or ground state is in some doubt; see the notes after the results.", "values": {"r²SCAN_gap_without_the_coupling_eV": 0.62, "r²SCAN_gap_with_the_coupling_eV": 0.62, "valence_top_at": "near k = (0.06, 0.12, 0.08)", "conduction_bottom_at": "Γ", "valence_spin_splitting_meV": 0, "valence_spin_splitting_coefficient_α_eV_Å": 0, "conduction_spin_splitting_meV": 0, "conduction_spin_splitting_coefficient_α_eV_Å": 0}, "structure": {"cell": {"a": 7.577, "b": 7.711, "c": 13.216, "beta": 125.01}, "sites": [["Ba", "4e", 0.1605, 0.2179, 0.4588], ["Ba", "4e", 0.2384, 0.7038, 0.4569], ["Ba", "4e", 0.3227, 0.0188, 0.242], ["Ge", "4e", 0.2369, 0.0403, 0.7496], ["N", "2a", 0, 0, 0], ["F", "2d", 0.5, 0, 0.5]], "relaxed_in": "r²SCAN+rVV10", "starting_structure": "a calculated one from the Alexandria database"}, "ground_state": {"method": "r²SCAN+rVV10", "program": "dft", "energy_above_hull_meV_per_atom": 0, "magnetic_order": "none"}, "notes_on_the_results": {"notes": ["Without the coupling, neither edge is a threefold level that lies clear of the other bands, so no split-off energy is given.", "The remaining notes are on the crystal's structure and ground state.", "At its size, the gap in r²SCAN+rVV10 is typically 20 to 40% too narrow, by our tests, and can be under half the real one."]}, "run_times": {"this_property": ["r²SCAN single point (20 atoms, 18 k-points): 18 s on 4 vCPUs (AMD EPYC).", "r²SCAN single point (20 atoms, 72 k-points): 17 s on 16 vCPUs (AMD EPYC).", "r²SCAN single point with band energies, 2 runs (20 atoms, 36 k-points): 15 s (bands at 20 k-points) and 29 s (bands at 97 k-points) on 16 vCPUs (AMD EPYC).", "r²SCAN+SOC single point with band energies (20 atoms, 24 k-points, with a search for the band edges over many further k-points): 68 s on 16 vCPUs (AMD EPYC).", "Together these used 36 vCPU-minutes."]}}